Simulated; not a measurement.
{"material": "amorphous Sb₂₅Si₆Te₆₉", "family": "selector and phase-change alloys", "design": {"base": "Te", "second": "Sb", "second_percent": 25, "third": "Si", "third_percent": 6, "fourth": null, "fourth_percent": 0}, "nominal_atomic_percent": {"Sb": 25.0, "Si": 6.0, "Te": 69.0}, "method": "One cell of this glass, which learned potentials quenched from the melt and DFT then relaxed. One cell's values scatter about the glass's. The melts were cooled under a load, which was chosen to bring six trial glasses near their measured densities. So fast a quench leaves more disorder than a real glass has, and the composition may really crystallise or unmix. The cells were relaxed in r²SCAN+rVV10 at one k-point, without spin, first by VASP and then more tightly by our DFT code, which moved this cell's atoms by up to 0.98 Å. The density, the neighbours, the spectrum and HSE06's levels are our DFT code's, of the cells as it left them. The moduli, the formation energy and any dielectric constant are VASP's, of the cells as VASP had left them. A cell counts as relaxed if no force is over 0.15 eV/Å. A learned potential proposes how the ions follow a strain or a field, and directions in which it slides are pinned. That can leave one cell's modulus a fifth too high. The moduli are Voigt's averages, an upper bound. Neighbours are counted within 0.4 Å of the sum of their covalent radii but not across four-membered rings, and their means are over the atoms. The mean bond length averages each kind of bond's median. The formation energy is from the elements' crystals and molecules, whose runs had their own cutoff and k-meshes, with no correction. The electrons' responses are plain r²SCAN's. The spectrum is our DFT code's, of independent electrons on a 2×2×2 mesh, with the empty bands raised by HSE06's shift. Tauc's line is fitted where α is 100,000 to 400,000 per cm. The index is at 1550 nm, from that spectrum alone. The index leaves out the defects' absorption, below the Tauc gap or under 0.25 eV in r²SCAN. From that cut up to the foot of the range of Tauc's fit, or to 0.2 eV above the cut if that is higher, ε₂ is capped by a curve of Tauc's form, (1 − cut/E)², which is scaled to meet the spectrum there, so that ε₂ falls to zero with no step. That shape is a choice. The cut, and the share of ε₂ that the cap keeps, are the whole glass's. A nearly gapless cell's index can be a fifth from the others'. In plain r²SCAN this cell's gap is 0.84 eV at Γ, but 0.72 eV on the spectrum's mesh, so a gap at Γ overstates its band gap.", "check_against_measurements": {"summary": "Against measurements on chalcogenide films and glasses, this method's mean error, and its root-mean-square error in a change, were: density 3% low and 4% (32 cases, and 1 with no value); Young's modulus 14% low and 20% (32 cases); index 7% high and 11% (18 cases); dielectric constant κ 4% high and 24% (8 cases, and 2 with no value); Tauc gap 22% low and 29% (27 cases). Over amorphous materials of all sorts, they were 1% high and 2% for 50 bond lengths, and 1% high and 13% for 53 coordination numbers. Between like materials the Tauc gap did no better than predicting no change. There were too few cases to judge dielectric constant κ. No formation energy or thermal conductivity was compared. The check didn't have the cap on the spectrum, or our DFT code's relaxation, spectra and levels, so the errors with those are untested.", "properties": {"density": {"bar": "met", "least_change_taken_as_resolved": "10%"}, "Young's modulus": {"bar": "missed, with an error in a change of 20%, against a bar of 13% and 44% for predicting no change", "least_change_taken_as_resolved": "22%"}, "refractive index": {"bar": "missed, with an error in a change of 11%, against a bar of 3.5% and 22% for predicting no change", "least_change_taken_as_resolved": "13%"}, "mean bond length": {"bar": "missed, with an error in a change of 2.7% among films, against a bar of 2% and 22% for predicting no change", "least_change_taken_as_resolved": "4%"}, "mean coordination number": {"bar": "missed, with an error in a change of 13% (15% among films), against a bar of 10% and 69% for predicting no change", "least_change_taken_as_resolved": "17%"}}, "failed": {"Tauc gap, between like materials": "an error in a change of 29%, against a bar of 9% and 24% for predicting no change"}}, "atoms_in_the_cell": {"Sb": 24, "Si": 6, "Te": 67}, "density_g_per_cm3": 5.538, "youngs_modulus_gpa": null, "mean_coordination": 2.577, "mean_bond_length_angstrom": 2.812, "formation_energy_ev_per_atom": 0.018, "refractive_index": 4.129, "tauc_gap_ev": 0.919, "bulk_modulus_gpa": null, "shear_modulus_gpa": null, "hse06_gap_between_levels_at_gamma_ev": 1.13, "failures": ["It gave no response to a field. As VASP had left it, its gap in r²SCAN is under 0.25 eV, which is too narrow for a finite field."], "structure_from_the_learned_potential": {"cubic_cell_side_angstrom": 14.93, "positions_angstrom": {"Sb": [[1.797, 6.739, 6.338], [4.087, 13.459, 13.79], [10.545, 0.209, 7.559], [5.102, 0.038, 7.34], [13.093, 2.514, 9.517], [5.685, 1.598, 11.697], [7.574, 4.985, 0.558], [2.805, 9.559, 14.643], [11.336, 0.076, 2.998], [9.408, 8.744, 0.505], [11.812, 0.115, 12.677], [1.018, 2.531, 6.708], [14.467, 11.241, 2.083], [4.113, 2.486, 1.014], [13.552, 10.138, 13.386], [11.174, 8.451, 9.068], [8.406, 6.83, 11.786], [6.335, 13.3, 3.83], [3.784, 11.132, 6.556], [5.465, 7.919, 8.191], [7.104, 2.998, 4.376], [7.342, 7.061, 4.525], [13.659, 9.804, 5.755], [11.664, 5.538, 13.903]], "Si": [[11.077, 12.26, 0.53], [14.336, 13.945, 10.21], [0.562, 3.809, 2.938], [5.377, 10.266, 1.936], [0.998, 7.496, 12.384], [0.794, 3.812, 14.113]], "Te": [[5.293, 4.117, 13.957], [10.392, 6.276, 1.681], [8.71, 13.99, 13.016], [7.763, 1.366, 7.623], [5.619, 0.041, 0.627], [12.482, 5.309, 10.893], [3.46, 7.958, 12.445], [4.731, 8.318, 5.481], [5.544, 13.916, 10.356], [7.011, 7.708, 14.257], [10.737, 2.756, 2.177], [8.06, 2.209, 1.718], [4.782, 0.719, 4.478], [1.751, 13.129, 0.385], [7.559, 5.395, 6.806], [0.804, 9.156, 7.518], [14.524, 0.865, 11.902], [6.443, 12.193, 6.46], [9.723, 8.869, 5.14], [13.204, 2.059, 5.178], [1.631, 12.737, 9.971], [13.155, 13.578, 0.234], [7.175, 3.227, 9.874], [3.94, 2.701, 7.904], [10.101, 5.645, 9.423], [3.926, 11.923, 3.141], [11.809, 7.504, 6.412], [0.62, 8.839, 3.443], [11.519, 3.182, 7.12], [13.764, 14.893, 7.972], [2.467, 3.75, 4.589], [0.775, 5.002, 11.848], [8.646, 9.448, 8.338], [3.207, 6.314, 8.71], [5.972, 5.671, 10.925], [10.628, 1.567, 10.461], [4.179, 8.075, 1.838], [2.265, 13.605, 7.319], [1.139, 11.714, 12.971], [8.242, 13.384, 10.304], [2.311, 1.772, 13.827], [5.47, 11.002, 14.323], [7.709, 10.256, 2.791], [9.312, 13.81, 1.385], [9.342, 4.072, 13.274], [5.559, 4.999, 3.088], [14.588, 9.105, 10.936], [14.909, 1.467, 2.13], [10.508, 12.355, 6.604], [11.067, 8.317, 12.975], [1.786, 5.128, 1.126], [0.024, 4.95, 7.807], [11.667, 10.475, 2.222], [14.185, 12.854, 4.417], [1.41, 14.622, 4.068], [13.442, 4.907, 3.956], [7.711, 9.524, 10.972], [12.519, 11.149, 8.097], [9.238, 0.094, 4.909], [9.395, 4.798, 4.706], [3.173, 2.162, 10.563], [4.453, 10.391, 9.194], [9.787, 11.307, 13.44], [13.129, 7.429, 2.695], [0.045, 7.967, 14.678], [13.431, 3.03, 14.763], [12.328, 12.663, 11.161]]}}, "structure_relaxed_by_dft": {"cubic_cell_side_angstrom": 15.169, "positions_angstrom": {"Sb": [[2.16, 6.766, 6.391], [4.106, 13.743, 14.135], [10.549, 0.615, 8.004], [4.85, 14.958, 7.489], [13.504, 2.55, 9.714], [5.599, 1.438, 11.7], [7.831, 5.13, 0.442], [2.625, 9.778, 14.893], [11.32, 0.02, 3.291], [9.242, 9.024, 0.754], [12.159, 0.209, 12.996], [1.057, 2.525, 6.612], [14.573, 11.504, 2.356], [4.192, 2.732, 0.805], [13.677, 10.33, 13.34], [10.846, 9.051, 9.995], [8.391, 7.267, 12.125], [6.268, 13.459, 3.994], [4.049, 11.068, 6.821], [5.8, 7.855, 8.622], [7.089, 3.063, 4.112], [7.218, 7.056, 4.692], [14.16, 9.83, 6.11], [11.948, 5.834, 13.809]], "Si": [[11.191, 12.496, 0.566], [14.69, 14.235, 10.434], [0.397, 3.843, 2.823], [5.239, 10.355, 1.999], [0.948, 7.651, 12.552], [0.721, 3.938, 14.232]], "Te": [[5.596, 4.174, 14.02], [10.303, 6.637, 1.8], [8.98, 14.284, 13.329], [7.867, 1.454, 7.744], [5.506, 0.128, 0.849], [12.745, 5.639, 11.0], [3.395, 8.035, 12.82], [4.877, 8.363, 5.562], [5.846, 13.924, 10.62], [6.959, 7.876, 14.638], [10.85, 2.71, 2.304], [8.263, 2.229, 1.428], [4.622, 0.469, 4.754], [1.646, 13.396, 0.216], [7.441, 5.031, 6.662], [1.265, 9.202, 7.636], [14.835, 0.887, 12.192], [6.605, 12.412, 6.615], [10.698, 8.224, 5.377], [13.393, 2.09, 5.204], [1.729, 12.955, 10.234], [13.259, 13.814, 0.188], [7.247, 2.955, 9.998], [3.87, 2.533, 7.897], [10.286, 6.264, 9.707], [3.901, 12.001, 3.337], [12.888, 7.431, 6.848], [0.398, 9.054, 3.435], [11.855, 3.126, 7.298], [14.153, 0.125, 8.227], [2.394, 3.729, 4.394], [0.703, 5.163, 11.961], [9.424, 9.72, 7.362], [3.525, 6.191, 8.758], [6.042, 6.204, 11.067], [10.928, 1.917, 10.684], [3.936, 8.234, 1.828], [2.323, 13.504, 7.415], [1.181, 11.915, 13.07], [8.585, 13.871, 10.593], [2.346, 1.944, 13.98], [5.322, 11.156, 14.645], [7.556, 10.206, 2.931], [9.404, 13.925, 1.598], [9.535, 4.473, 13.266], [5.772, 5.338, 2.904], [14.873, 9.248, 10.994], [14.894, 1.497, 1.986], [10.942, 12.104, 7.175], [11.197, 8.636, 13.115], [1.641, 5.24, 1.046], [0.271, 4.948, 7.849], [11.859, 10.622, 2.157], [14.32, 13.144, 4.696], [1.105, 14.957, 3.956], [13.574, 5.049, 3.897], [8.248, 9.852, 10.752], [13.247, 11.401, 8.489], [9.318, 14.95, 5.224], [9.522, 4.191, 4.801], [3.115, 2.214, 10.578], [4.558, 10.289, 9.503], [9.887, 11.619, 13.686], [13.151, 7.519, 2.605], [15.026, 8.164, 14.77], [13.579, 3.197, 14.811], [12.556, 13.07, 11.264]]}}, "structure_as_vasp_had_left_it": {"cubic_cell_side_angstrom": 15.117, "positions_angstrom": {"Sb": [[1.82, 6.767, 6.387], [4.133, 13.663, 14.029], [10.625, 0.413, 7.632], [4.853, 15.037, 7.369], [13.312, 2.591, 9.712], [5.663, 1.631, 11.64], [7.741, 5.106, 0.649], [2.741, 9.689, 14.807], [11.45, 0.012, 3.171], [9.621, 8.888, 0.524], [12.091, 0.154, 12.902], [1.015, 2.527, 6.697], [14.624, 11.612, 2.41], [4.158, 2.679, 0.91], [13.715, 10.294, 13.53], [10.901, 8.636, 9.259], [8.5, 6.997, 11.96], [6.22, 13.409, 3.839], [3.923, 11.105, 6.686], [5.616, 7.837, 8.312], [7.22, 2.979, 4.345], [7.322, 7.133, 4.49], [13.726, 9.832, 6.066], [11.914, 5.728, 14.114]], "Si": [[11.275, 12.441, 0.594], [14.628, 14.175, 10.392], [0.556, 3.843, 2.939], [5.363, 10.332, 1.959], [0.939, 7.593, 12.531], [0.777, 3.881, 14.233]], "Te": [[5.566, 4.209, 14.119], [10.709, 6.487, 1.671], [8.838, 14.099, 13.308], [7.809, 1.178, 7.788], [5.602, 0.102, 0.735], [12.576, 5.495, 10.957], [3.408, 7.995, 12.649], [4.903, 8.348, 5.518], [5.685, 14.071, 10.527], [7.178, 7.832, 14.555], [10.871, 2.691, 2.238], [8.231, 2.184, 1.584], [4.623, 0.564, 4.577], [1.729, 13.296, 0.284], [7.683, 5.325, 6.65], [0.79, 9.115, 7.692], [14.772, 0.838, 12.188], [6.467, 12.396, 6.503], [9.94, 8.829, 5.156], [13.333, 2.138, 5.241], [1.74, 12.922, 10.182], [13.32, 13.796, 0.268], [7.171, 3.151, 9.729], [3.847, 2.668, 7.89], [10.087, 5.81, 9.663], [3.871, 11.924, 3.221], [11.947, 7.524, 6.555], [0.685, 9.213, 3.498], [11.794, 3.251, 7.293], [14.045, 0.089, 8.182], [2.486, 3.783, 4.578], [0.634, 5.111, 11.966], [8.663, 9.635, 7.923], [3.271, 6.312, 8.741], [6.129, 5.887, 10.971], [10.84, 1.618, 10.623], [4.188, 8.13, 1.741], [2.257, 13.506, 7.398], [1.177, 11.845, 13.078], [8.424, 13.868, 10.557], [2.413, 1.919, 13.899], [5.402, 11.101, 14.521], [7.682, 10.345, 2.822], [9.455, 13.844, 1.59], [9.497, 4.418, 13.388], [5.676, 5.034, 3.051], [14.728, 9.232, 11.082], [15.03, 1.47, 2.157], [10.656, 12.524, 6.921], [11.23, 8.438, 13.146], [1.785, 5.16, 1.098], [0.057, 4.992, 7.833], [11.969, 10.542, 2.155], [14.154, 13.15, 4.781], [1.185, 14.864, 4.23], [13.68, 5.049, 3.989], [8.486, 9.814, 10.801], [12.681, 11.28, 8.346], [9.315, 15.088, 5.017], [9.622, 4.398, 4.712], [3.13, 2.299, 10.593], [4.603, 10.328, 9.333], [10.013, 11.535, 13.635], [13.468, 7.61, 2.78], [15.106, 8.063, 14.826], [13.632, 3.065, 14.929], [12.59, 12.895, 11.325]]}}, "notes_on_the_results": {"why_null": "Values of youngs_modulus_gpa, bulk_modulus_gpa and shear_modulus_gpa that aren't known to be sound are left out."}, "run_times": ["melt and quench on a learned NEP in LAMMPS, and an anneal on PET-MAD-S 1.6, 6 runs (97 to 103 atoms): 1,177 to 1,437 s each on 4 vCPUs (AMD EPYC).", "r²SCAN+rVV10 relaxation in our DFT code, 6 runs (97 to 103 atoms): 144 to 371 s each on 8 vCPUs (AMD EPYC, Intel Xeon).", "r²SCAN optical spectrum and HSE06 levels in our DFT code, 6 runs (97 to 103 atoms): 125 to 282 s each on 16 vCPUs (AMD EPYC)."]}